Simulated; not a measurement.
{"material": "Ni(111) on NiGe(210) (MnP structure)", "family": "metal films on ceramics with which they would react", "design": {"metal": "Ni(111)", "substrate": "NiGe(210)"}, "interface": "Ni(111) on NiGe(210) (MnP structure)", "metal_structure": "fcc", "model": "A clean film on a clean face, at 0 K. It is strained to a common cell with at least six of its atoms to a layer, and never to a smaller one or a multiple of that, even where the two lattices match, so it usually meets the face at many different sites. The work of adhesion is the work to part them, or twice the metal's surface energy if that is less. The contact angle follows from it by the Young–Dupré equation.", "method": "r²SCAN+rVV10 with PAW at 450 eV, in the DFT code. The learned potential PET-MAD searched for the face's reconstruction and the film's placing, and DFT relaxed the lowest that it found, with the ceramic's lower half held and the film's outer layers rigid. There is no dipole correction. Each material's crystal and surface energy, and an insulator's band edges, were calculated once beforehand, and aren't among this design's timed runs.", "check_against_measurements": {"summary": "This method failed its check. On 45 pairs that would react, changes in the work of adhesion were 1.3 J/m² from those of liquid drops, mostly read at second hand, where 0.45 was allowed and predicting none gives 0.94. Under half of the large changes had the right sign. The drops' works were divided by 0.78, for temperature. A real drop lies on the products of its reaction, while this film lies on the unreacted crystal. The angle was not scored, and the height and any barrier are unchecked.", "properties": {}}, "warnings": ["The pair was screened for reactions by a potential with no spin, which can miss this metal's."], "work_of_adhesion_J_per_m2": 3.02, "work_to_part_J_per_m2": 3.02, "work_to_part_before_sides_relax_J_per_m2": 3.5, "work_to_part_by_PET_MAD_J_per_m2": 2.88, "contact_angle_degrees": 77, "metal_surface_energy_J_per_m2": 2.47, "ceramic_surface_energy_mean_of_both_faces_J_per_m2": 1.72, "first_layer_above_highest_ceramic_atom_angstrom": 1.7, "first_layer_to_nearest_ceramic_atom": {"Ni–Ge": {"least_angstrom": 2.22, "mean_angstrom": 2.49}, "Ni–Ni": {"least_angstrom": 2.32, "mean_angstrom": 2.68}}, "in_the_top_angstrom_of_a_cell_of_the_bare_face": "2 Ge and 2 Ni", "area_angstrom2": 100.3, "film_principal_strains": [0.0605, -0.0431], "angle_as_laid_between_film_shortest_in_plane_bond_and_face_shortest_repeat_degrees": 10.6, "k_mesh": [3, 2, 1], "crystals": ["NiGe is indexed in Pnma, with a = 5.301 Å, b = 3.433 Å, c = 5.782 Å, as DFT relaxed it. It started from the Crystallography Open Database's entry 9008935, which PET-MAD relaxed first."], "structure_relaxed_by_PET_MAD": {"cell_angstrom": [[-8.674, 0.0, 0.0], [0.0, -11.564, 0.0], [0.0, 0.0, 26.283]], "elements": ["Ge", "Ge", "Ge", "Ge", "Ni", "Ni", "Ni", "Ni", "Ni", "Ni", "Ni", "Ni", "Ge", "Ge", "Ge", "Ge", "Ge", "Ge", "Ge", "Ge", "Ni", "Ni", "Ni", "Ni", "Ni", "Ni", "Ni", "Ni", "Ge", "Ge", "Ge", "Ge", "Ge", "Ge", "Ge", "Ge", "Ni", "Ni", "Ni", "Ni", "Ni", "Ni", "Ni", "Ni", "Ge", "Ge", "Ge", "Ge", "Ge", "Ge", "Ge", "Ge", "Ni", "Ni", "Ni", "Ni", "Ni", "Ni", "Ni", "Ni", "Ge", "Ge", "Ge", "Ge", "Ni", "Ni", "Ni", "Ni", "Ni", "Ni", "Ni", "Ni", "Ni", "Ni", "Ni", "Ni", "Ni", "Ni", "Ni", "Ni", "Ni", "Ni", "Ni", "Ni", "Ni", "Ni", "Ni", "Ni", "Ni", "Ni", "Ni", "Ni", "Ni", "Ni", "Ni", "Ni", "Ni", "Ni", "Ni", "Ni", "Ni", "Ni", "Ni", "Ni", "Ni", "Ni", "Ni", "Ni", "Ni", "Ni", "Ni", "Ni", "Ni", "Ni", "Ni", "Ni", "Ni", "Ni", "Ni", "Ni", "Ni", "Ni", "Ni", "Ni", "Ni", "Ni", "Ni", "Ni", "Ni", "Ni", "Ni", "Ni", "Ni", "Ni", "Ni", "Ni", "Ni", "Ni", "Ni", "Ni"], "positions_angstrom": [[-2.735, -3.651, 5.501], [-2.735, -9.433, 5.501], [-7.071, -5.02, 5.5], [-7.071, -10.802, 5.5], [-4.778, -4.73, 5.89], [-4.778, -10.512, 5.89], [-0.441, -3.944, 5.889], [-0.441, -9.725, 5.889], [-6.066, -0.947, 6.836], [-6.066, -6.729, 6.836], [-1.729, -1.944, 6.836], [-1.729, -7.726, 6.836], [-8.047, -2.131, 6.747], [-8.047, -7.913, 6.747], [-3.71, -0.76, 6.747], [-3.71, -6.542, 6.747], [-5.585, -3.284, 7.448], [-5.585, -9.066, 7.448], [-1.247, -5.39, 7.448], [-1.247, -11.172, 7.448], [-7.528, -4.659, 7.849], [-7.528, -10.441, 7.849], [-3.192, -4.014, 7.849], [-3.192, -9.796, 7.849], [-0.14, -1.108, 8.862], [-0.14, -6.89, 8.862], [-4.478, -1.783, 8.862], [-4.478, -7.564, 8.862], [-2.131, -2.394, 9.092], [-2.131, -8.176, 9.092], [-6.468, -0.497, 9.092], [-6.468, -6.279, 9.092], [-8.262, -3.36, 9.618], [-8.247, -9.178, 9.685], [-3.902, -5.265, 9.651], [-3.918, -11.03, 9.692], [-1.544, -4.666, 9.712], [-1.534, -10.47, 9.757], [-5.883, -3.991, 9.801], [-5.895, -9.77, 9.756], [-2.791, -1.066, 10.844], [-2.88, -6.893, 10.829], [-7.179, -1.79, 10.881], [-7.199, -7.53, 10.894], [-4.739, -2.457, 11.171], [-4.852, -8.285, 11.209], [-0.439, -0.396, 11.206], [-0.551, -6.202, 11.123], [-2.298, -3.933, 12.738], [-2.405, -9.531, 12.677], [-6.698, -5.119, 11.83], [-6.74, -10.701, 12.769], [-4.372, -4.671, 11.962], [-4.434, -10.493, 12.021], [-8.745, -4.019, 11.9], [-8.775, -9.738, 11.987], [-5.453, -1.104, 12.887], [-5.71, -6.873, 12.876], [-1.034, -1.907, 12.86], [-1.358, -7.52, 12.797], [-7.309, -2.545, 13.048], [-7.756, -7.959, 13.135], [-3.058, -0.645, 13.07], [-3.428, -6.553, 13.041], [-12.577, -13.025, 14.957], [-10.222, -12.267, 14.881], [-16.578, -11.803, 14.677], [-14.249, -11.147, 14.811], [-12.921, -15.418, 14.691], [-10.698, -14.694, 14.87], [-8.484, -14.167, 14.942], [-14.793, -13.698, 14.954], [-13.336, -17.783, 14.929], [-10.972, -17.135, 14.787], [-8.715, -16.573, 14.748], [-15.132, -16.097, 14.211], [-13.797, -20.218, 14.692], [-11.484, -19.623, 14.784], [-9.193, -18.983, 14.962], [-15.608, -18.384, 14.953], [-12.001, -10.462, 14.688], [-9.664, -21.42, 14.632], [-16.036, -20.989, 14.842], [-13.814, -12.435, 16.863], [-11.523, -11.792, 16.822], [-9.205, -11.178, 16.754], [-15.584, -10.652, 16.822], [-14.172, -14.921, 16.807], [-11.943, -14.274, 16.85], [-9.702, -13.602, 16.867], [-16.092, -13.032, 16.827], [-14.667, -17.27, 16.827], [-12.354, -16.681, 16.799], [-10.058, -16.053, 16.794], [-16.432, -15.487, 16.756], [-15.104, -19.771, 16.81], [-12.836, -19.159, 16.805], [-10.577, -18.502, 16.83], [-8.283, -17.876, 16.847], [-13.302, -21.554, 16.755], [-11.001, -20.96, 16.755], [-8.72, -20.363, 16.818], [-15.092, -11.923, 18.781], [-12.81, -11.314, 18.781], [-10.527, -10.706, 18.781], [-8.244, -10.097, 18.781], [-15.549, -14.357, 18.781], [-13.266, -13.749, 18.781], [-10.984, -13.14, 18.781], [-8.701, -12.532, 18.781], [-16.006, -16.792, 18.781], [-13.723, -16.183, 18.781], [-11.44, -15.575, 18.781], [-9.157, -14.966, 18.781], [-16.462, -19.226, 18.781], [-14.179, -18.618, 18.781], [-11.897, -18.009, 18.781], [-9.614, -17.4, 18.781], [-14.636, -21.052, 18.781], [-12.353, -20.444, 18.781], [-10.07, -19.835, 18.781], [-12.353, -12.734, 20.783], [-10.07, -12.126, 20.783], [-16.462, -11.517, 20.783], [-14.179, -10.908, 20.783], [-12.81, -15.169, 20.783], [-10.527, -14.56, 20.783], [-8.244, -13.952, 20.783], [-14.636, -13.343, 20.783], [-13.266, -17.603, 20.783], [-10.984, -16.995, 20.783], [-8.701, -16.386, 20.783], [-15.092, -15.778, 20.783], [-13.723, -20.038, 20.783], [-11.44, -19.429, 20.783], [-9.157, -18.821, 20.783], [-15.549, -18.212, 20.783], [-11.897, -10.3, 20.783], [-9.614, -21.255, 20.783], [-16.006, -20.646, 20.783]]}, "structure_relaxed_by_DFT": {"cell_angstrom": [[-8.674, 0.0, 0.0], [0.0, -11.564, 0.0], [0.0, 0.0, 26.283]], "elements": ["Ge", "Ge", "Ge", "Ge", "Ni", "Ni", "Ni", "Ni", "Ni", "Ni", "Ni", "Ni", "Ge", "Ge", "Ge", "Ge", "Ge", "Ge", "Ge", "Ge", "Ni", "Ni", "Ni", "Ni", "Ni", "Ni", "Ni", "Ni", "Ge", "Ge", "Ge", "Ge", "Ge", "Ge", "Ge", "Ge", "Ni", "Ni", "Ni", "Ni", "Ni", "Ni", "Ni", "Ni", "Ge", "Ge", "Ge", "Ge", "Ge", "Ge", "Ge", "Ge", "Ni", "Ni", "Ni", "Ni", "Ni", "Ni", "Ni", "Ni", "Ge", "Ge", "Ge", "Ge", "Ni", "Ni", "Ni", "Ni", "Ni", "Ni", "Ni", "Ni", "Ni", "Ni", "Ni", "Ni", "Ni", "Ni", "Ni", "Ni", "Ni", "Ni", "Ni", "Ni", "Ni", "Ni", "Ni", "Ni", "Ni", "Ni", "Ni", "Ni", "Ni", "Ni", "Ni", "Ni", "Ni", "Ni", "Ni", "Ni", "Ni", "Ni", "Ni", "Ni", "Ni", "Ni", "Ni", "Ni", "Ni", "Ni", "Ni", "Ni", "Ni", "Ni", "Ni", "Ni", "Ni", "Ni", "Ni", "Ni", "Ni", "Ni", "Ni", "Ni", "Ni", "Ni", "Ni", "Ni", "Ni", "Ni", "Ni", "Ni", "Ni", "Ni", "Ni", "Ni", "Ni", "Ni", "Ni", "Ni"], "positions_angstrom": [[-2.735, -3.651, 5.501], [-2.735, -9.433, 5.501], [-7.071, -5.02, 5.5], [-7.071, -10.802, 5.5], [-4.778, -4.73, 5.89], [-4.778, -10.512, 5.89], [-0.441, -3.944, 5.889], [-0.441, -9.725, 5.889], [-6.066, -0.947, 6.836], [-6.066, -6.729, 6.836], [-1.729, -1.944, 6.836], [-1.729, -7.726, 6.836], [-8.047, -2.131, 6.747], [-8.047, -7.913, 6.747], [-3.71, -0.76, 6.747], [-3.71, -6.542, 6.747], [-5.585, -3.284, 7.448], [-5.585, -9.066, 7.448], [-1.247, -5.39, 7.448], [-1.247, -11.172, 7.448], [-7.528, -4.659, 7.849], [-7.528, -10.441, 7.849], [-3.192, -4.014, 7.849], [-3.192, -9.796, 7.849], [-0.14, -1.108, 8.862], [-0.14, -6.89, 8.862], [-4.478, -1.783, 8.862], [-4.478, -7.564, 8.862], [-2.131, -2.394, 9.092], [-2.131, -8.176, 9.092], [-6.468, -0.497, 9.092], [-6.468, -6.279, 9.092], [-8.299, -3.364, 9.585], [-8.29, -9.161, 9.63], [-3.947, -5.283, 9.603], [-3.967, -11.046, 9.636], [-1.594, -4.67, 9.749], [-1.581, -10.459, 9.792], [-5.911, -3.987, 9.809], [-5.941, -9.765, 9.798], [-2.808, -1.056, 10.811], [-2.889, -6.882, 10.804], [-7.222, -1.786, 10.856], [-7.196, -7.547, 10.858], [-4.75, -2.458, 11.145], [-4.836, -8.284, 11.206], [-0.437, -0.367, 11.176], [-0.546, -6.198, 11.13], [-2.353, -3.827, 12.548], [-2.404, -9.519, 12.523], [-6.736, -5.125, 11.838], [-6.735, -10.68, 12.663], [-4.412, -4.675, 11.913], [-4.424, -10.508, 11.973], [-8.758, -3.994, 11.864], [-8.757, -9.718, 11.944], [-5.462, -1.077, 12.825], [-5.721, -6.87, 12.856], [-1.017, -1.886, 12.801], [-1.401, -7.512, 12.796], [-7.283, -2.549, 13.004], [-7.796, -7.906, 13.07], [-3.055, -0.65, 13.016], [-3.451, -6.531, 12.997], [-12.546, -12.989, 14.927], [-10.205, -12.286, 14.842], [-16.576, -11.76, 14.647], [-14.252, -11.134, 14.769], [-12.901, -15.391, 14.686], [-10.662, -14.73, 14.781], [-8.455, -14.143, 14.906], [-14.764, -13.636, 14.909], [-13.364, -17.769, 14.901], [-11.003, -17.165, 14.784], [-8.75, -16.584, 14.724], [-15.155, -16.048, 14.343], [-13.804, -20.212, 14.68], [-11.502, -19.628, 14.766], [-9.206, -18.994, 14.943], [-15.628, -18.378, 14.916], [-11.996, -10.453, 14.644], [-9.688, -21.42, 14.604], [-16.049, -20.962, 14.782], [-13.809, -12.423, 16.832], [-11.52, -11.796, 16.788], [-9.209, -11.18, 16.727], [-15.59, -10.645, 16.776], [-14.189, -14.911, 16.772], [-11.935, -14.289, 16.8], [-9.7, -13.614, 16.828], [-16.091, -13.033, 16.796], [-14.688, -17.266, 16.801], [-12.372, -16.688, 16.78], [-10.084, -16.061, 16.765], [-16.457, -15.497, 16.732], [-15.114, -19.771, 16.776], [-12.847, -19.154, 16.777], [-10.585, -18.505, 16.808], [-8.297, -17.883, 16.822], [-13.307, -21.551, 16.728], [-11.006, -20.968, 16.725], [-8.723, -20.368, 16.796], [-15.107, -11.941, 18.761], [-12.824, -11.332, 18.761], [-10.541, -10.724, 18.761], [-8.258, -10.115, 18.761], [-15.563, -14.375, 18.761], [-13.281, -13.767, 18.761], [-10.998, -13.158, 18.761], [-8.715, -12.55, 18.761], [-16.02, -16.81, 18.761], [-13.737, -16.201, 18.761], [-11.454, -15.593, 18.761], [-9.172, -14.984, 18.761], [-16.476, -19.244, 18.761], [-14.194, -18.636, 18.761], [-11.911, -18.027, 18.761], [-9.628, -17.418, 18.761], [-14.65, -21.07, 18.761], [-12.368, -20.462, 18.761], [-10.085, -19.853, 18.761], [-12.368, -12.752, 20.762], [-10.085, -12.144, 20.762], [-16.476, -11.535, 20.762], [-14.194, -10.926, 20.762], [-12.824, -15.187, 20.762], [-10.541, -14.578, 20.762], [-8.258, -13.97, 20.762], [-14.65, -13.361, 20.762], [-13.281, -17.621, 20.762], [-10.998, -17.013, 20.762], [-8.715, -16.404, 20.762], [-15.107, -15.796, 20.762], [-13.737, -20.056, 20.762], [-11.454, -19.447, 20.762], [-9.172, -18.839, 20.762], [-15.563, -18.23, 20.762], [-11.911, -10.318, 20.762], [-9.628, -21.273, 20.762], [-16.02, -20.664, 20.762]]}, "notes_on_the_results": {"warnings": ["By PET-MAD's energies of known phases, these two would react, by 0.17 eV an atom. This is their contact before any new phase has grown."]}, "run_times": ["search of a film's placings with PET-MAD (140 atoms): 108 s on 16 vCPUs (Intel Xeon).", "r²SCAN+rVV10 relaxation of a slab (140 atoms): 597 s on 60 vCPUs (AMD EPYC).", "r²SCAN+rVV10 relaxation of a slab, 4 runs (64 to 76 atoms): 65 to 931 s each on 16 vCPUs (AMD EPYC)."]}